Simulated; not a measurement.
{"formula": "TlAg2RuCl6", "space_group": "R-3", "property": "orbital make-up of the electronic states", "method": {"name": "r²SCAN+rVV10, with Löwdin's projections of the states", "program": "our DFT code", "known_error": "In our tests on 61 crystals, our DFT code and VASP agreed within 0.05 eV on a centre and 1 point on a share nine times in ten, but another choice of orbitals often changes a share by 10 to 60% of itself, and typically moves a centre by 0.1 eV, or by 0.3 for an early metal's d and 0.7 for a metal's p."}, "notes": ["Our DFT code projects the states on free atoms' orbitals, made orthogonal by Löwdin's method, and our own script averages over energy, so counts and shares are approximate.", "A shell's centre is the mean energy of the middle 80% of its filled states, over all its element's atoms, and its marks are the means around their 10% and 90% points. Its count includes its share of the bonds, so a formally empty shell has one too.", "Energies are from the valence-band top, and states are counted down to −12 eV, or −17 for Tl 6s, Tl 6p and Cl 3p. A shell may have gaps between its marks, so its centre is a mean and needn't be a level. Weight in a distant band can pull a mark far out, and the centre too.", "The shares of the highest filled and the lowest empty state are means over any states that are degenerate with them. Those within 0.3 eV can differ, since a flatter band nearby can outweigh that state.", "The rest of the states lies in shells that aren't named, such as most elements' outer s, or in no orbital, as between the atoms. Most metals' empty p shells aren't projected on, so their neighbours' counts and shares take in part of that weight.", "These states are calculated without spin–orbit coupling, which would split Tl 6p.", "The remaining notes are on the crystal's structure and ground state.", "Without a U, the gap in r²SCAN+rVV10 of a compound with moments on an open d shell can be several times too narrow.", "The magnetic orders were compared without spin–orbit coupling, which is strong on Ru, and can change which is lowest.", "r²SCAN+rVV10 can choose the wrong magnetic order, or give one to a crystal that really has none."], "structure": {"cell": {"a": 6.676, "c": 20.03}, "sites": [["Tl", "3a", 0, 0, 0], ["Ag", "6c", 0, 0, 0.1615], ["Ru", "3b", 0, 0, 0.5], ["Cl", "18f", -0.0219, 0.2789, 0.5679]], "relaxed_in": "r²SCAN+rVV10", "starting_structure": "a calculated one from the Alexandria database"}, "values": {"filled_shells": {"Tl 6s": {"electrons_per_atom": 1.9, "centre_eV": -4.33, "lower_mark_eV": -6.1, "upper_mark_eV": -1.7}, "Tl 6p": {"electrons_per_atom": 0.8, "centre_eV": null, "lower_mark_eV": null, "upper_mark_eV": -1.3}, "Ag 4d": {"electrons_per_atom": 9.9, "centre_eV": -2.38, "lower_mark_eV": -4.1, "upper_mark_eV": -1.0}, "Ru 4d": {"electrons_per_atom": 6.6, "centre_eV": -2.38, "lower_mark_eV": -5.1, "upper_mark_eV": -0.2}, "Cl 3p": {"electrons_per_atom": 5.4, "centre_eV": -3.53, "lower_mark_eV": -5.2, "upper_mark_eV": -1.1}}, "shares_within_0.3_eV_of_the_valence_band_top_percent": {"Ru 4d": 62, "Cl 3p": 27, "Ag 4d": 6, "Tl 6p": 1, "Tl 6s": 1, "the rest": 2}, "shares_within_0.3_eV_of_the_conduction_band_bottom_percent": {"Ru 4d": 76, "Cl 3p": 18, "Ag 4d": 2, "Tl 6p": 1, "the rest": 4}, "shares_of_the_highest_filled_state_percent": {"Ru 4d": 58, "Cl 3p": 32, "Ag 4d": 7, "Tl 6s": 2, "the rest": 1}, "shares_of_the_lowest_empty_state_percent": {"Ru 4d": 76, "Cl 3p": 15, "Ag 4d": 2, "Tl 6p": 2, "the rest": 5}}, "ground_state": {"method": "r²SCAN+rVV10", "program": "our DFT code", "energy_above_hull_meV_per_atom": 60, "magnetic_order": "antiferromagnetic"}, "notes_on_the_results": {"notes": ["Part of Tl 6p lies far down, among the s bands, which pull its lower mark down to −15.7 eV, and can pull its centre too, which comes out at −5.90 eV, so neither is given as a value."]}, "run_times": {"this_property": ["Our DFT code, r²SCAN+rVV10 single point with density of states (20 atoms, 75 k-points, 450-point k-mesh for the density of states, spin-polarised): 3.6 min on 16 vCPUs (Intel Xeon)."]}}